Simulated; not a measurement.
{"formula": "La3Ni2Si4", "space_group": "C2/m", "property": "orbital make-up of the electronic states", "method": {"name": "r²SCAN, with Löwdin's projections of the states", "program": "our DFT code", "known_error": "In our tests on 61 crystals, our DFT code and VASP agreed within 0.05 eV on a centre and 1 point on a share nine times in ten, but another choice of orbitals often changes a share by 10 to 60% of itself, and typically moves a centre by 0.1 eV, or by 0.3 for an early metal's d and 0.7 for a metal's p."}, "notes": ["Our DFT code projects the states on free atoms' orbitals, made orthogonal by Löwdin's method, and our own script averages over energy, so counts and shares are approximate.", "A shell's centre is the mean energy of the middle 80% of its filled states, over all its element's atoms, and its marks are the means around their 10% and 90% points. Its count includes its share of the bonds, so a formally empty shell has one too.", "Energies are from the Fermi level, and states are counted down to −12 eV, or −17 for La 5d and Si 3p. A shell may have gaps between its marks, so its centre is a mean and needn't be a level. Weight in a distant band can pull a mark far out, and the centre too.", "Densities of states are of both spins, and are converged to about 5%, except beside narrow peaks and in dips. Those at the Fermi level are averaged over about 0.1 eV, so beside a steep edge they take in its tail.", "The rest of the states lies in shells that aren't named, such as most elements' outer s, or in no orbital, as between the atoms. Most metals' empty p shells aren't projected on, so their neighbours' counts and shares take in part of that weight.", "The d shell of La is wide enough to take in part of the neighbours' states, so its weight in the filled states and at the Fermi level can be too high.", "The f shell of La is empty in the free atom, so its count is mixed in from other states, and its weight in the filled states and at the Fermi level depends much on the projection."], "values": {"filled_shells": {"La 5d": {"electrons_per_atom": 2.3, "centre_eV": -2.37, "lower_mark_eV": -7.5, "upper_mark_eV": -0.3}, "La 4f": {"electrons_per_atom": 0.2, "centre_eV": -1.69, "lower_mark_eV": -5.0, "upper_mark_eV": -0.2}, "Ni 3d": {"electrons_per_atom": 8.9, "centre_eV": -2.14, "lower_mark_eV": -3.3, "upper_mark_eV": -1.0}, "Si 3p": {"electrons_per_atom": 2.9, "centre_eV": -2.8, "lower_mark_eV": -6.1, "upper_mark_eV": -0.7}}, "states_at_the_fermi_level_per_eV_per_atom": 0.51, "mean_states_per_eV_per_atom_in_ranges_from_the_fermi_level": {"−1.5 to 0 eV": 0.76, "−0.3 to 0 eV": 0.53, "0 to 0.3 eV": 0.54, "0 to 1.5 eV": 0.5}, "shares_at_the_fermi_level_percent": {"La 5d": 43, "Si 3p": 23, "Ni 3d": 21, "La 4f": 5, "the rest": 8}, "states_at_the_fermi_level_per_eV_per_atom_of_its_element": {"La 5d": 0.67, "La 4f": 0.075, "Ni 3d": 0.47, "Si 3p": 0.27}}, "structure": {"cell": {"a": 11.43, "b": 4.06, "c": 8.401, "beta": 110.26}, "sites": [["La", "2a", 0, 0, 0], ["La", "4i", 0.3956, 0, 0.3248], ["Ni", "4i", 0.3159, 0, 0.6821], ["Si", "4i", 0.1461, 0, 0.4122], ["Si", "4i", 0.275, 0, 0.9317]], "relaxed_in": "r²SCAN", "starting_structure": "a guess, made by putting other elements into a structure that a learned potential had relaxed, and scaling its cell"}, "ground_state": {"method": "r²SCAN", "program": "our DFT code", "energy_above_hull_meV_per_atom": 70, "magnetic_order": "none"}, "notes_on_the_results": {"notes": ["Within 1.5 eV of the Fermi level the density of states, per eV and atom and averaged over about 0.1 eV, is highest (1.02) at the lower end of that range. Within 1.5 eV of the Fermi level it is lowest (0.34) at +0.75 eV.", "The remaining notes are on the crystal's structure and ground state.", "Another structure of this formula, one from Alexandria in space group C2/m too but with its atoms arranged differently, lies 52 meV per atom below the crystal."]}, "run_times": {"this_property": ["Our DFT code, r²SCAN single point with density of states (9 atoms, 405 k-points, 2,601-point k-mesh for the density of states): 64 s on 16 vCPUs (Intel Xeon)."]}}